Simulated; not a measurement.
{"formula": "C6H6", "space_group": "Pbca", "property": "refractive index and optical absorption", "method": {"name": "r²SCAN+rVV10 by independent particles, moved to HSE06's gap, without excitons, local fields, phonons or spin–orbit coupling", "program": "dft", "known_error": "In our tests on three crystals of molecules or rare-gas atoms the refractive index was 6 to 9% too high, partly because their relaxed cells are denser than the measured ones."}, "notes": ["Local fields, which are strong in a molecule or a molecular ion, would lower the index most along its bonds, and can halve the birefringence.", "The onsets rest on HSE06's gap, which is too narrow in such crystals, and leave out excitons, which lower a real edge and so take back much of that error, or reverse it. In our two tests, that gap lay 0.3 and 0.4 eV above the measured edge of absorption.", "The remaining notes are on the crystal's structure and ground state.", "In a crystal of molecules, the gap in r²SCAN+rVV10 was typically 35 to 45% narrower than by G₀W₀ in our tests."], "caution": "The crystal's structure or ground state is in some doubt; see the notes after the results.", "structure": {"cell": {"a": 6.575, "b": 7.322, "c": 9.195}, "sites": [["C", "8c", 0.0082, 0.0619, 0.1431], ["C", "8c", 0.1258, 0.6425, 0.455], ["C", "8c", 0.1341, 0.58, 0.5978], ["H", "8c", 0.015, 0.1094, 0.2547], ["H", "8c", 0.2233, 0.7544, 0.4215], ["H", "8c", 0.2398, 0.6418, 0.6737]], "relaxed_in": "r²SCAN+rVV10", "starting_structure": "a measured one from the Crystallography Open Database"}, "values": {"refractive_index_at_long_wavelengths": 1.75, "electronic_permittivity": 3.06, "refractive_index_at_589_nm": 1.79, "refractive_index_at_589_nm_by_polarisation": {"along a": 1.73, "along b": 1.75, "along c": 1.89}, "birefringence_at_long_wavelengths": 0.149, "birefringence_at_589_nm": 0.165, "abbe_number": 25, "onset_of_direct_absorption_at_1_per_μm_eV": 5.53, "onset_above_band_gap_eV": 0.16, "onset_of_direct_absorption_at_10_per_μm_eV": 5.61, "direct_absorption_at_589_nm_per_μm": 0, "efficiency_of_an_ideal_solar_cell_0.5_μm_thick_by_direct_absorption_percent": 0.0}, "measured": ["The measured refractive index is 1.62, for light of 670 nm, at 100 K, on a vapour-deposited film (Yarnall and Hudson, Icarus, 2022).", "An index that is measured with visible or near-infrared light lies above its long-wavelength limit, and the more so the nearer the light is to the gap."], "ground_state": {"method": "r²SCAN+rVV10", "program": "dft", "energy_above_hull_meV_per_atom": 139, "magnetic_order": "none"}, "notes_on_the_results": {"notes": ["Every transition is moved up by 0.76 eV, which makes the least direct gap 5.51 eV, as in HSE06. The band gap in HSE06 is 5.37 eV, and without phonons nothing is absorbed between the two.", "The transition across r²SCAN+rVV10's least direct gap, at Γ, is forbidden or nearly so: its Kane energy 2|p|²/m is under 0.01 eV. The first transition at that point whose mean Kane energy is 1 eV or more lies 0.07 eV higher. But absorption is strong just above that gap, so the transition across the least direct gap doesn't describe the edge.", "The polarisations' onsets lie close together: their spread, from where one reaches 1 per μm to where all do, is 0.06 eV.", "Up to 13 eV, the mean ε₂, smoothed by 0.1 eV, has peaks of 10 at 6.0 eV, 0.52 at 8.5 eV, 0.94 at 9.2 eV and 2.3 at 12.0 eV.", "The remaining notes are on the crystal's structure and ground state.", "Its volume ends 10% smaller than in the measured structure from which it began. The calculation leaves out thermal and zero-point expansion.", "Another structure of this formula, one from the Materials Project in space group P-3m1, whose strongest bonds, judged by their lengths, form layers, lies 100 meV per atom below the crystal."]}, "run_times": {"this_property": ["HSE06 single point with band energies (48 atoms, 18 k-points, bands at 7 k-points): 21 s on 16 vCPUs (AMD EPYC).", "r²SCAN+rVV10 single point with independent-particle optics (48 atoms, 54 k-points, 171 bands, k·p interpolation between the k-points): 22 s on 16 vCPUs (AMD EPYC).", "r²SCAN+rVV10 single point with independent-particle optics (48 atoms, 54 k-points, 1 k-point for the optics, 76 empty bands): 14 s on 16 vCPUs (AMD EPYC).", "Together these used 15 vCPU-minutes."]}}